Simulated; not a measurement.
{"formula": "MoCoPt6", "space_group": "C2/m", "property": "plasma frequency and Fermi velocity", "method": {"name": "r²SCAN", "program": "The DFT code and BoltzTraP2 26.3.1", "known_error": "In our tests on 28 metals, its plasma frequencies missed the measured ones by 13% in the median and were mostly too high, most of all in the magnets Fe and FeSn, at 1.7 and 2.6 times the measured."}, "notes": ["BoltzTraP2 interpolated the bands from 3701 irreducible k-points. The sums over the Fermi surface are at 300 K, without spin–orbit coupling. The plasma frequency is Drude's, unscreened. All electrons are taken to have one mean free path λ, which isn't calculated. Correlations that make electrons heavier are left out.", "These are the figures of the magnetic order that is given, and can change much with that order.", "The remaining notes are on the crystal's structure and ground state.", "r²SCAN puts the magnetic metals Cr, Fe and Co too low in energy beside many of their compounds, so one that has been made can seem unstable, most of all where that element is among its competing phases.", "r²SCAN can give a metal moments that are too large, or that the real one lacks, and can choose the wrong order."], "values": {"plasma_frequency_eV": 3.66, "rms_fermi_velocity_1e5_m_per_s": 3.31, "resistivity_times_mean_free_path_1e-16_ohm_m2": 13.4, "lowest_plasma_frequency_eV": 3.33, "highest_plasma_frequency_eV": 4.15, "resistivity_times_mean_free_path_along_best_axis_1e-16_ohm_m2": 11.2, "resistivity_times_mean_free_path_along_worst_axis_1e-16_ohm_m2": 15.0, "spin_polarisation_of_current_percent": 8}, "structure": {"cell": {"a": 8.82, "b": 3.875, "c": 7.744, "beta": 116.08}, "sites": [["Mo", "2a", 0, 0, 0], ["Co", "2c", 0, 0, 0.5], ["Pt", "4i", 0.2499, 0, 0.3767], ["Pt", "4i", 0.2501, 0, 0.8744], ["Pt", "4i", 0.4989, 0, 0.7516]], "relaxed_in": "r²SCAN", "starting_structure": "a calculated one from the Alexandria database"}, "ground_state": {"method": "r²SCAN", "program": "dft", "energy_above_hull_meV_per_atom": 18, "magnetic_order": "ferromagnetic"}, "notes_on_the_results": {"notes": ["The plasma frequency is 4.15 eV at 4° from the normal to the bc plane, 3.45 at 4° from c and 3.33 along b, with a root mean square of 3.66.", "The resistivity times λ is 11.2 × 10⁻¹⁶ Ω m² at 4° from the normal to the bc plane, 14.8 at 4° from c and 15.0 along b, with a harmonic mean of 13.4.", "The mean plasma frequency is 2.70 eV for the majority spin and 2.48 eV for the minority spin, which add in squares. In these sums the two spins have 0.36 and 0.33 states per eV and atom, with root-mean-square velocities of 3.39 and 3.23 × 10⁵ m/s. With one relaxation time, the current's spin polarisation is 8%, in favour of the majority spin."]}, "run_times": {"this_property": ["r²SCAN single point with band energies, 15 runs (8 atoms, 960 k-points, spin-polarised): from 34 s (bands at 320 k-points) to 55 s (bands at 518 k-points) on 16 vCPUs (AMD EPYC), summing to 11 min.", "BoltzTraP2, band interpolation and Boltzmann transport, 3 runs (8 atoms): from 4 s (12 bands, 163 irreducible k-points) to 11 s (12 bands, 1,363 irreducible k-points) on 4 vCPUs (AMD EPYC), summing to 21 s.", "BoltzTraP2, band interpolation and Boltzmann transport (8 atoms, 13 bands, 3,701 irreducible k-points): 42 s on 32 vCPUs (Intel Xeon).", "Together these used 3.2 vCPU-hours."]}}